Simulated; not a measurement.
{"formula": "Ta8O13(SO4)8", "space_group": "R-3", "property": "relaxed structure and formation energy", "method": {"name": "r²SCAN", "program": "dft", "known_error": "On oxides and halides in our tests, it missed measured formation enthalpies by 0.07 eV per atom and volumes by 1% on average. Its competing phases and elements may have used any of our builds. Put on one zero, their energies agreed within 0.13 meV per atom in nine of ten, but about one magnetic run in fifty ended in another state."}, "notes": ["The values with spin–orbit coupling rest on a further run, with no atom moved and the spins started along c. All the others leave it out.", "The hull is built from a list of measured and predicted phases of these elements, in the same method. Most of those were relaxed by a learned potential and then loosely by DFT, which in a few left the potential's cell as it was.", "In our tests the cohesive energies of 22 transition metals missed by 0.4 eV per atom on average, and a compound carries its elements' errors in proportion.", "A label such as Ta1 counts that element's sites, in the structure's order.", "The formation energy is relative to bcc Ta, orthorhombic S₈ and O₂ molecules.", "Our list of phases has no other structure of this formula, so none was compared.", "Where the moments lie on non-metals, the gap in r²SCAN can be far narrower than a hybrid functional's.", "With spin–orbit coupling a gap in r²SCAN is usually too narrow, so it needn't be nearer the real one than the gap without.", "r²SCAN can choose the wrong magnetic order, or give one to a crystal that really has none."], "caution": "Some of these results are doubtful; see the notes after them.", "structure": {"cell": {"a": 10.373, "c": 26.486}, "sites": [["Ta", "6c", 0, 0, 0.3759], ["Ta", "18f", 0.0062, 0.4536, 0.8747], ["S", "6c", 0, 0, 0.1458], ["S", "18f", 0.0653, 0.4988, 0.3829], ["O", "3a", 0, 0, 0], ["O", "6c", 0, 0, 0.0926], ["O", "18f", -0.0035, 0.1322, 0.1674], ["O", "18f", 0.028, 0.8368, 0.2514], ["O", "18f", 0.0253, 0.5965, 0.4134], ["O", "18f", 0.0315, 0.759, 0.9657], ["O", "18f", 0.0505, 0.2933, 0.5008], ["O", "18f", 0.0697, 0.8908, 0.4137], ["O", "18f", 0.0733, 0.8975, 0.6731]], "relaxed_in": "r²SCAN", "before_relaxation": {"source": "a guess, made by putting other elements into another crystal's structure, and relaxing or resizing it with learned potentials", "space_group": "R-3", "cell": {"a": 10.459, "c": 26.513}, "sites": [["Ta", "6c", 0, 0, 0.3758], ["Ta", "18f", 0.0056, 0.4616, 0.8745], ["S", "6c", 0, 0, 0.145], ["S", "18f", 0.0636, 0.5027, 0.3828], ["O", "3a", 0, 0, 0], ["O", "6c", 0, 0, 0.0918], ["O", "18f", 0.0031, 0.1343, 0.1668], ["O", "18f", 0.0254, 0.8301, 0.2518], ["O", "18f", 0.0297, 0.6017, 0.4142], ["O", "18f", 0.039, 0.7693, 0.9666], ["O", "18f", 0.0425, 0.2879, 0.5005], ["O", "18f", 0.0699, 0.8925, 0.4138], ["O", "18f", 0.0697, 0.8951, 0.6736]]}}, "values": {"formation_energy_eV_per_atom": -2.09, "energy_above_hull_meV_per_atom": 0, "cohesive_energy_eV_per_atom": 5.62, "band_gap_eV": 0.85, "gap_is_direct": true, "least_direct_gap_eV": 0.85, "density_g_per_cm3": 4.89, "volume_Å3_per_atom": 13.49, "magnetic_order": "ferromagnetic", "kind_of_order_is_decided_in_this_method": false, "net_moment_μB_per_formula_unit": 2.0, "formation_energy_with_spin_orbit_eV_per_atom": -2.088, "band_gap_with_spin_orbit_eV": 0.73, "dimensions_of_bonding": 3, "is_polar": false, "nearest_neighbours_Å": {"S–O": 1.41, "Ta–O": 1.88, "O–O": 2.45}, "neighbours": {"Ta1 and Ta2": "6 O at 1.88 to 2.07 Å [TaO₆ octahedron, uneven bonds, angles 81 to 97°]", "S1 and S2": "4 O at 1.41 to 1.51 Å", "O1": "2 O at 2.45 Å (180° apart)", "O2 and O6": "1 S at 1.41 Å", "O3, O4, O5 and O9": "1 S at 1.50 to 1.51 Å and 1 Ta at 2.04 to 2.07 Å (S–O–Ta 141 to 152°)", "O7 and O8": "2 Ta at 1.88 to 1.92 Å (172° apart)"}, "shortest_distances_of_other_pairs_Å": {"Ta–Ta": 3.79}, "lowest_mixture_of_other_formulas": [{"formula": "Ta2O2(SO4)3", "space_group": "Pna2_1", "share_of_atoms": 0.831, "formation_energy_eV_per_atom": -1.907, "structure_is_by_analogy": true}, {"formula": "Ta2O5", "space_group": "C2/c", "share_of_atoms": 0.153, "formation_energy_eV_per_atom": -3.09, "structure_is_by_analogy": true}, {"formula": "O2", "space_group": "C2/m", "share_of_atoms": 0.016, "formation_energy_eV_per_atom": -0.028, "structure_is_from": "the Materials Project"}], "energy_above_that_mixture_meV_per_atom": -33}, "notes_on_the_results": {"notes": ["DFT reaches this structure both by itself and after a learned potential has taken the relaxation's first steps. No distortion of lower symmetry was looked for, except any that an order of spins or orbitals brings, so the crystal may be unstable against one.", "Through its 6 O, each Ta shares corners with 3 Ta (Ta–O–Ta 172°) and 3 S. Through its 4 O, each S shares corners with 3 Ta.", "The relaxed crystal is itself among the listed phases, one built by analogy with a form of Nb₈S₈O₄₅.", "The magnetic order is undecided, since the lowest states are too close to rank with confidence.", "A distortion to a lower symmetry strains the crystal by up to 0.4% and shifts atoms by up to 0.09 Å, which is averaged out in the structure that is given.", "The band gap is direct, at a point near k = (0.17, −0.1, 0.35). Both edges of the gap belong to the minority spin. The valence bands are as high at Γ, to within 0.01 eV. Here k is in the reciprocal axes of the conventional cell.", "Its band edges weren't searched for again with spin–orbit coupling, so its gap with that may be too wide."]}, "run_times": {"relaxation_and_ground_state": ["The learned potential PET-MAD, first guess at the structure, which DFT may not use (61 atoms): 20 s on 4 vCPUs (AMD EPYC).", "r²SCAN single point, 17 runs: from 9 s (61 atoms, 3×3×3 k-mesh, spin-polarised, light settings) to 11 min (122 atoms, 16 k-points, spin-polarised, light settings) on 16 vCPUs (AMD EPYC), summing to 24 min.", "r²SCAN relaxation, 6 runs (spin-polarised): from 39 s (61 atoms, 25 k-points, 7 steps) to 14 min (122 atoms, 18 k-points, 9 steps) on 16 vCPUs (AMD EPYC), summing to 27 min.", "r²SCAN single point with band energies, 3 runs (61 atoms, spin-polarised): from 93 s (3×3×3 k-mesh, bands at 15 k-points) to 4.2 min (48 k-points, bands at 131 k-points) on 16 vCPUs (AMD EPYC), summing to 9.2 min.", "r²SCAN+SOC single point with band energies (61 atoms, 3×3×3 k-mesh, bands at 15 k-points): 5.8 min on 16 vCPUs (AMD EPYC).", "Together these used 17 vCPU-hours."]}}